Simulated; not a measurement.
{"formula": "PtGe", "space_group": "Pnma", "property": "relaxed structure and ground state", "method": {"name": "revPBE+D3", "program": "dft", "in_general": "The crystal is relaxed with density functional theory in a plane-wave PAW code, using revPBE+D3, with spin. That is revPBE, a GGA functional, with the D3(BJ) correction for dispersion forces. DFT starts from a learned potential's guess (PET-MAD or PET-OMat) where that lies near the starting structure, and from the starting structure too where the guess goes far. A few collinear magnetic orders are tried wherever a moment survives, and the relaxation keeps the starting symmetry unless such an order lowers it. All this is at 0 K, for perfectly ordered crystals, without zero-point energy, spin–orbit coupling or a Hubbard U."}, "values": {"volume_Å3_per_atom": 15.99, "density_g_per_cm3": 13.91, "formation_energy_eV_per_atom": -0.5, "band_gap_eV": 0.0, "magnetic_order": "none"}, "structure": {"cell": {"a": 5.722, "b": 3.686, "c": 6.062}, "sites": [["Pt", "4c", -0.0039, 0.25, 0.1901], ["Ge", "4c", 0.3177, 0.25, 0.9125]], "relaxed_in": "revPBE+D3", "starting_structure": "a measured one from the Crystallography Open Database", "before_relaxation": {"space_group": "Pnma", "cell": {"a": 5.719, "b": 3.697, "c": 6.084}, "sites": [["Pt", "4c", 0.0005, 0.25, 0.1908], ["Ge", "4c", 0.315, 0.25, 0.91]]}}, "measured": ["Measured at an unlisted temperature: a = 5.719 Å, b = 3.697 Å and c = 6.084 Å (Graeber et al., Acta Crystallographica B 29, 1991, 1973; COD 2107071). The relaxed volume is 0.6% smaller. In the measured cell, the relaxed fractional coordinates put every atom within 0.03 Å of its measured place."], "notes_on_the_results": {"notes": ["Relaxed PtGe: space group Pnma, 8 atoms in the primitive cell, 15.99 Å³ per atom, 13.91 g/cm³", "Neighbours: Pt has 6 Ge at 2.49 to 2.65 Å and 4 Pt at 2.95 Å. Ge has 6 Pt at 2.49 to 2.65 Å and 2 Ge at 2.98 Å.", "Formation energy: −0.500 eV per atom, from fcc Pt (space group Fm-3m) and Ge (space group Fd-3m).", "Magnetism: no moments. No lower state came from starting with parallel spins.", "Band gap (revPBE+D3): none, so it is a metal. Its electrons could fill whole bands, but these overlap the next by at least 1.55 eV. The density of states at the Fermi level, averaged over about 0.1 eV, is 0.24 per eV per atom."]}, "run_times": {"this_calculation": ["revPBE+D3 single point, 5 runs (8 atoms): from 4 s (72 k-points, spin-polarised) to 11 s (240 k-points, spin-polarised, light settings) on 4 vCPUs, summing to 37 s.", "revPBE+D3 relaxation (8 atoms, 300 k-points, 5 steps): 16 s on 4 vCPUs (Intel Xeon).", "revPBE+D3 single point with band energies (8 atoms, 350 k-points, bands at 310 k-points): 26 s on 4 vCPUs (Intel Xeon).", "s-dftd3, D3 dispersion energies at several volumes (8 atoms): 1 s on 4 vCPUs (AMD EPYC).", "Together these used 5.3 vCPU-minutes."]}}